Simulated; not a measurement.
{"material": "amorphous SiO₂/largely crystalline HfO₂ with an oxide layer of 50% Al and 50% Be, at 3.6×10¹⁴ cations/cm²", "family": "thinner and thicker dipole layers between amorphous silica and largely crystalline hafnia", "design": {"dopant": "Be", "codopant": "Al", "share": 50, "cations": 4}, "added_cations_1e14_per_cm2": {"Al": 1.81, "Be": 1.81}, "method": "Learned potentials made this structure. NEP89 quenched the two films, and PET-MAD relaxed them, and then, with every mass set to 25 u, melted the middle of the stack at 5000 K, held it at 3200 K for 4.5 ps, cooled it to 1400 K in 9 ps and then to 100 K, and relaxed it. r²SCAN at 500 eV (PAW, Γ point, dipole correction) then relaxed it for up to 12 steps, towards 0.12 eV/Å. Atoms tagged 0 stayed where the potentials put them, and those tagged 2 moved as one body. The undoped stacks' and crystalline oxides' values were calculated beforehand in the DFT code, with the same PAW files. A threshold shift is the vacuum step of a blank, which is the same stack with a layer of HfO₂, less this stack's. The blank's layer has as many cations as this one. What HSE06 adds to the blank is taken from a blank with eight. No cell was tested for whether bonds still join the silica to the hafnia.", "check_against_measurements": "At this dose the method failed its check. With La, Al and Y, mean shifts from the blank were 0.165 V off, where predicting no shift gives 0.166, though the three came out in the measured order. From the stack with no layer, which wasn't the check's zero, they were 0.05 V off. The measured values were interpolated or scaled from other doses, and the other elements and quantities are unchecked at this one. Measured with Al alone, in other stacks: +40 mV for each 10¹⁴/cm² (Suarez-Segovia et al., IEEE Electron Device Letters), and +0.12 V for 0.56 nm of its oxide (Zheng et al., IEEE Transactions on Electron Devices, 2022). No measured shift was compared for Be.", "limits": "There is no silicon channel, gate metal or fixed charge, and the layer was put at the interface by hand. The potentials have no explicit long-range electrostatics. PET-MAD's energies favour large dipoles more than r²SCAN's do, so it probably exaggerates differences between layers. The slab's free faces can set its gap. The melt's height is fixed by an assumed volume for each oxide, which the added thickness mostly repeats.", "note": "This is one small glass. Its step scatters from glass to glass by 0.6 to 1.2 V, depending on the layer, so only the mean of many is a prediction. A state's shares are as the DFT code divides it among the atoms, and another division would give other shares.", "zero_of_the_shifts": "The blank only adds HfO₂ to HfO₂, which should shift nothing, yet its vacuum step lies 0.21 ± 0.05 V from that of the stack with no layer, for an unknown cause. So the zero of these shifts is unsure by about that much, and those from the blank were mostly more negative than the measured ones.", "threshold_shift_of_all_cells_V": {"mean": 0.135, "standard_error": 0.071, "cells": 126, "mean_from_the_stack_with_no_layer": 0.341}, "r2SCAN": {"vacuum_step_hafnia_less_silica_eV": -0.77, "slab_gap_eV": 3.914, "highest_filled_state_shares": {"Si": 0.0, "O": 0.94, "Hf": 0.06, "Be": 0.0, "Al": 0.0}, "lowest_empty_state_shares": {"Si": 0.01, "O": 0.43, "Hf": 0.56, "Be": 0.0, "Al": 0.0}, "threshold_shift_V": -0.161, "largest_force_left_eV_per_angstrom": 0.63, "dopants": {"Al": {"effective_coordination_number": 3.92, "oxygen_bond_angstrom": 1.75, "share_of_its_oxygens_on_Si": 0.29, "share_of_its_oxygens_on_Hf": 0.71}, "Be": {"effective_coordination_number": 2.48, "oxygen_bond_angstrom": 1.499, "share_of_its_oxygens_on_Si": 0.6, "share_of_its_oxygens_on_Hf": 0.6}}, "Si_O_Si_bridges": 42, "oxygens_on_one_Si": 12, "O_O_bonds": 0}, "structure_from_the_learned_potentials": {"cell_angstrom": [10.5, 10.5, 27.0], "elements": "Si O Si O O Si Si O Si O O O O Si O Si O O O O Si O Si O O Si Si Si O O O O Si O O Si O O O Si O O O Si O Si O O O O O O O Si Si O O O O O O O Si Si Si O Si O O Si O O O Hf O O O Hf Hf O Hf O O O O O O O O O O Hf O O O Hf O O O Hf O O O O O Hf O O O Hf O Hf O Hf Hf O Hf O O O O O Hf Hf O Hf Hf O O O Hf O Hf Hf O O Hf O O O Hf O Hf Hf O Be O Be O O Al O Al", "tags": "000011000110111111111010000111101010110101001101010011001110000000001100122111212212122122211111112122112221221221221211122211112212211221222111111111111", "positions_angstrom": [[4.75, 7.036, 8.602], [2.42, 5.132, 5.856], [0.911, 1.338, 6.121], [9.968, 1.146, 5.352], [8.425, 0.781, 11.965], [7.221, 5.547, 9.315], [4.015, 5.354, 6.234], [6.361, 6.863, 8.812], [9.177, 10.267, 5.785], [10.07, 7.79, 9.6], [6.087, 10.185, 11.838], [8.077, 5.046, 7.954], [0.745, 5.437, 13.35], [3.171, 3.11, 11.099], [6.181, 4.526, 10.106], [9.476, 8.501, 10.909], [4.712, 2.754, 11.408], [6.534, 7.206, 12.034], [4.478, 0.703, 9.185], [2.029, 8.631, 9.769], [1.81, 4.797, 9.285], [4.184, 5.686, 7.842], [2.924, 7.786, 10.892], [8.884, 2.545, 8.067], [4.571, 6.675, 5.446], [6.017, 2.934, 6.209], [1.333, 4.062, 6.45], [7.324, 0.038, 10.911], [2.098, 6.55, 11.53], [6.929, 4.445, 18.133], [3.187, 4.307, 9.989], [9.097, 10.41, 7.425], [1.452, 5.118, 11.929], [2.568, 8.235, 5.465], [7.183, 3.13, 12.153], [8.727, 3.839, 7.093], [10.498, 9.607, 11.505], [7.019, 1.087, 9.731], [7.56, 3.459, 6.004], [7.965, 6.445, 12.083], [10.188, 4.301, 6.456], [1.192, 2.354, 15.63], [1.618, 2.688, 5.615], [0.97, 7.788, 8.818], [1.615, 6.304, 8.766], [10.092, 0.667, 11.511], [4.386, 8.223, 7.542], [0.272, 1.341, 12.792], [6.209, 0.022, 7.46], [9.946, 1.034, 9.926], [0.701, 8.116, 7.283], [10.209, 9.089, 5.264], [0.718, 4.622, 10.542], [5.892, 3.876, 11.585], [6.171, 10.5, 5.83], [0.667, 1.459, 7.72], [8.227, 5.86, 10.565], [1.235, 9.902, 15.76], [4.157, 7.184, 10.056], [5.818, 1.536, 5.369], [7.659, 10.104, 5.255], [1.819, 3.884, 7.971], [4.148, 8.184, 5.919], [5.887, 1.155, 8.57], [1.2, 8.951, 5.979], [4.926, 4.071, 5.816], [9.696, 1.158, 8.311], [5.078, 9.391, 5.329], [8.126, 9.253, 10.383], [1.67, 5.859, 14.652], [1.77, 10.483, 5.99], [5.759, 2.565, 7.779], [4.041, 8.875, 16.993], [4.256, 2.652, 21.321], [0.255, 9.656, 19.733], [9.533, 4.208, 16.809], [9.161, 7.562, 12.177], [0.349, 9.512, 17.636], [6.921, 7.902, 20.218], [5.213, 0.927, 16.463], [4.258, 6.151, 21.32], [3.112, 0.903, 21.743], [6.484, 1.154, 14.264], [5.554, 7.9, 21.69], [3.568, 8.623, 12.074], [0.257, 6.154, 19.732], [5.506, 9.655, 19.734], [2.632, 7.151, 14.524], [0.302, 4.402, 21.687], [8.031, 2.652, 19.929], [8.034, 6.152, 19.927], [2.936, 8.885, 15.431], [6.627, 7.967, 18.05], [7.316, 9.94, 16.355], [0.559, 6.195, 15.75], [6.189, 6.053, 17.498], [7.807, 6.276, 16.099], [6.918, 0.966, 18.185], [8.362, 4.402, 21.74], [10.492, 6.068, 17.607], [5.503, 2.653, 19.734], [3.114, 7.903, 21.742], [2.435, 3.864, 12.35], [1.357, 7.848, 18.026], [0.252, 2.651, 19.73], [9.507, 2.651, 21.317], [3.111, 4.403, 21.745], [6.413, 8.249, 14.517], [5.553, 4.401, 21.69], [9.51, 9.651, 21.321], [3.869, 2.49, 14.653], [9.506, 6.151, 21.318], [0.305, 0.903, 21.69], [4.815, 4.359, 14.679], [1.67, 4.402, 20.217], [2.784, 9.653, 19.93], [8.136, 8.409, 15.497], [5.506, 6.152, 19.733], [6.627, 3.598, 15.401], [9.469, 1.209, 16.729], [1.257, 0.888, 18.11], [8.364, 0.904, 21.745], [4.258, 9.652, 21.319], [6.92, 0.902, 20.219], [9.283, 9.752, 14.557], [5.694, 9.772, 17.663], [10.37, 0.896, 14.776], [9.464, 8.126, 17.139], [2.781, 2.653, 19.932], [2.784, 6.151, 19.93], [7.308, 1.479, 16.319], [5.554, 0.904, 21.692], [1.67, 0.902, 20.215], [5.443, 8.628, 12.849], [4.894, 5.707, 16.076], [8.032, 9.653, 19.936], [1.672, 7.902, 20.216], [8.8, 2.362, 14.513], [8.363, 7.9, 21.744], [0.304, 7.904, 21.688], [6.92, 4.402, 20.216], [1.25, 4.469, 18.046], [8.346, 4.584, 15.162], [0.354, 2.651, 17.542], [5.311, 4.811, 12.828], [3.235, 0.888, 9.831], [2.651, 4.582, 14.974], [2.426, 3.025, 15.018], [8.216, 5.49, 13.381], [2.411, 1.763, 10.645], [4.807, 0.994, 14.778], [4.095, 9.974, 14.259], [7.659, 1.9, 13.221]]}, "structure_after_r2SCAN": {"cell_angstrom": [10.5, 10.5, 27.0], "elements": "Si O Si O O Si Si O Si O O O O Si O Si O O O O Si O Si O O Si Si Si O O O O Si O O Si O O O Si O O O Si O Si O O O O O O O Si Si O O O O O O O Si Si Si O Si O O Si O O O Hf O O O Hf Hf O Hf O O O O O O O O O O Hf O O O Hf O O O Hf O O O O O Hf O O O Hf O Hf O Hf Hf O Hf O O O O O Hf Hf O Hf Hf O O O Hf O Hf Hf O O Hf O O O Hf O Hf Hf O Be O Be O O Al O Al", "tags": "000011000110111111111010000111101010110101001101010011001110000000001100122111212212122122211111112122112221221221221211122211112212211221222111111111111", "positions_angstrom": [[4.75, 7.036, 8.602], [2.42, 5.132, 5.856], [0.911, 1.338, 6.121], [9.968, 1.146, 5.352], [8.425, 0.891, 11.923], [7.205, 5.553, 9.298], [4.015, 5.354, 6.234], [6.361, 6.863, 8.812], [9.177, 10.267, 5.785], [10.093, 7.814, 9.642], [6.062, 10.334, 11.732], [8.077, 5.046, 7.954], [0.707, 5.68, 13.28], [3.128, 3.14, 11.16], [6.093, 4.551, 9.982], [9.486, 8.581, 10.919], [4.686, 2.834, 11.446], [6.47, 7.394, 12.03], [4.516, 0.689, 9.246], [2.029, 8.66, 9.718], [1.786, 4.808, 9.279], [4.184, 5.686, 7.842], [2.941, 7.875, 10.858], [8.884, 2.545, 8.067], [4.571, 6.675, 5.446], [6.017, 2.934, 6.209], [1.333, 4.062, 6.45], [7.355, 0.128, 10.867], [2.163, 6.617, 11.511], [6.952, 5.268, 17.884], [3.134, 4.312, 10.026], [9.097, 10.41, 7.425], [1.418, 5.232, 11.904], [2.568, 8.235, 5.465], [7.233, 3.305, 11.947], [8.727, 3.839, 7.093], [10.496, 9.697, 11.529], [7.077, 1.149, 9.665], [7.56, 3.459, 6.004], [7.873, 6.576, 12.086], [10.188, 4.301, 6.456], [1.168, 2.899, 15.353], [1.618, 2.688, 5.615], [0.97, 7.788, 8.818], [1.616, 6.309, 8.742], [10.089, 0.759, 11.482], [4.386, 8.223, 7.542], [0.287, 1.604, 12.626], [6.209, 0.022, 7.46], [9.956, 1.059, 9.899], [0.701, 8.116, 7.283], [10.209, 9.089, 5.264], [0.681, 4.715, 10.529], [5.866, 3.972, 11.493], [6.171, 10.5, 5.83], [0.667, 1.459, 7.72], [8.128, 5.902, 10.6], [1.357, 10.484, 15.662], [4.162, 7.222, 10.048], [5.818, 1.536, 5.369], [7.659, 10.104, 5.255], [1.819, 3.884, 7.971], [4.148, 8.184, 5.919], [5.887, 1.155, 8.57], [1.2, 8.951, 5.979], [4.926, 4.071, 5.816], [9.696, 1.158, 8.311], [5.078, 9.391, 5.329], [8.15, 9.332, 10.362], [1.617, 6.268, 14.528], [1.77, 10.483, 5.99], [5.759, 2.565, 7.779], [4.21, 9.201, 16.909], [4.358, 3.42, 21.12], [0.358, 10.424, 19.531], [9.468, 4.417, 16.609], [9.113, 7.648, 12.165], [0.303, 10.5, 17.447], [7.024, 8.67, 20.017], [5.17, 1.417, 16.276], [4.361, 6.918, 21.118], [3.215, 1.67, 21.541], [6.371, 1.53, 14.039], [5.657, 8.668, 21.489], [3.553, 8.824, 11.962], [0.36, 6.922, 19.531], [5.608, 10.422, 19.533], [2.52, 7.613, 14.446], [0.405, 5.17, 21.486], [8.134, 3.42, 19.728], [8.136, 6.92, 19.726], [2.915, 9.26, 15.466], [6.778, 8.66, 17.893], [7.306, 10.486, 16.146], [0.462, 6.632, 15.582], [6.081, 6.832, 17.334], [7.878, 6.948, 16.036], [6.983, 1.645, 17.961], [8.464, 5.17, 21.539], [10.671, 7.146, 17.478], [5.606, 3.421, 19.532], [3.216, 8.671, 21.54], [2.326, 3.922, 12.379], [1.488, 8.591, 17.726], [0.355, 3.419, 19.528], [9.61, 3.419, 21.116], [3.214, 5.171, 21.544], [6.488, 8.69, 14.416], [5.656, 5.169, 21.489], [9.613, 10.419, 21.119], [3.813, 2.862, 14.458], [9.609, 6.919, 21.116], [0.408, 1.671, 21.488], [4.812, 4.702, 14.57], [1.773, 5.17, 20.015], [2.886, 10.421, 19.729], [8.198, 8.956, 15.385], [5.609, 6.92, 19.532], [6.561, 3.932, 15.369], [9.658, 1.434, 16.641], [1.473, 1.632, 17.932], [8.467, 1.672, 21.544], [4.36, 10.42, 21.118], [7.023, 1.67, 20.018], [9.44, 10.098, 14.376], [5.73, 10.388, 17.486], [10.428, 1.329, 14.62], [9.551, 8.812, 17.062], [2.884, 3.421, 19.73], [2.887, 6.919, 19.729], [7.307, 1.995, 16.059], [5.656, 1.672, 21.49], [1.773, 1.669, 20.014], [5.408, 8.856, 12.812], [5.03, 6.245, 15.758], [8.135, 10.42, 19.735], [1.775, 8.67, 20.015], [8.723, 2.5, 14.443], [8.466, 8.667, 21.543], [0.407, 8.671, 21.487], [7.022, 5.17, 20.015], [1.319, 5.205, 17.834], [8.177, 5.143, 15.328], [0.546, 3.44, 17.315], [5.309, 4.968, 12.69], [3.348, 0.85, 10.031], [2.684, 5.046, 14.826], [2.385, 3.489, 14.638], [8.099, 5.658, 13.4], [2.45, 1.744, 10.755], [4.727, 1.356, 14.592], [4.048, 10.271, 14.198], [7.672, 2.131, 13.076]]}, "run_times": ["melt and quench of 2 cells with the learned potential PET-MAD, 64 runs (153 atoms): 2,022 to 5,559 s each on 4 vCPUs (AMD EPYC, Intel Xeon).", "r²SCAN relaxation, 128 runs (153 atoms): 87 to 717 s each on 16 vCPUs (AMD EPYC, Intel Xeon).", "HSE06 single point, 4 runs (153 atoms): 352 to 826 s each on 16 vCPUs (AMD EPYC, Intel Xeon)."]}